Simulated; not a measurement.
{"step": "Ir(MeCp)(cod)* + O* → Ir(cyclo[C(CH2)CHCHCHCH])(cod)* + OH*", "covered_by": "O*, 14 in the cell, or 7.7 a nm²", "abbreviations": {"MeCp": "methylcyclopentadienyl, C6H7", "cod": "1,5-cyclooctadiene, C8H12"}, "face": "Ir(211)", "about": "Part of a network of reactions for the thermal atomic layer deposition of Ir on itself. The slab was cut from the crystal at rev-vdW-DF2's lattice (a = 3.859 Å), and is 8.5 Å thick, with its lowest 50% of atoms held. It has (111) terraces three atoms wide, between (100) steps. In rev-vdW-DF2's tests of this slab with Cl, CO and an adatom, a finer k-mesh than the energies' moved an energy of adsorption by up to 0.008 eV (0.4%), a wider cell (where the site was the same) by 0.009 eV (0.5%), and more held layers by 0.02 eV (1.2%), where the percentages are of those energies' mean size.", "method": "Plane-wave PAW DFT in our DFT code. rev-vdW-DF2 made the structures and vibrations, from starts that learned potentials proposed, and r²SCAN+rVV10, optB88-vdW and RPBE are single points on those structures. optB88-vdW is close kin to rev-vdW-DF2, so their agreement shows little. RPBE has no dispersion, so it binds large fragments too weakly, to the slab and to each other. A star marks what is adsorbed. Energies are electronic, with no zero-point energy unless they say so. PET-MAD ran with D3 dispersion. The slab is Ir120, with its lowest 60 atoms held, in a cell of 1.82 nm² by 30 Å, with a dipole correction. Its k-mesh is 2×2 shifted for structures and 2×2 shifted for energies, which are extrapolated from a Gaussian smearing of 0.2 eV. Each energy had a search for lower electronic states. rev-vdW-DF2's also tested for a magnet, and the other methods have spin only where it found one. In a bond or a structure the slab's atoms are marked (s) and the layer's (l), and z is from the slab's highest atom under the layer alone. Atoms count as bonded within 1.22 times the sum of their covalent radii plus 0.1 Å, and hollows of different stacking aren't told apart. Wavenumbers are with the slab held still, so by the reduced mass the stretch of a bond to one of its atoms is too low, by up to about half where that atom is much the lighter. The layer is held still too, so the stretch of a heavy atom's bond to one of its light atoms can be several times too low. The layer's copies are spectators, and whatever the equation names is added to them. Every structure has that same count, which stay whole on the slab but are arranged anew, and its energy is taken against the layer alone, as its own search arranged it, which needn't be the lowest way. What is added can squeeze the spectators into the rest of a small cell, which can cost more than on a wide face at this coverage. Only a metal atom that is added, bare or in a complex, may bond to spectators, and not if one of its ligands is their like. Any other bond to one counts as another species, and so as another step. Whether such a layer would form, or last at a process's temperature, isn't tested here. Each reactant and product is at its lowest found, in a cell of its own with the whole layer. But Ir(MeCp)(cod)* was sought by landing the free molecule, so a lower form may lie behind a barrier. A path may pass through such a form, and the values still count from the given one.", "the_layer_alone_in_rev-vdW-DF2": {"copies_by_their_bonds": {"O to 2 Ir": 10, "O to 3 Ir": 4}}, "search": "The learned potential PET-MAD began 18 scans and 40 guesses with the bonds half made, tried tops in 64 further arrangements of the spectators, and refined the lowest. A further search put DFT's top on the clean face among the spectators. DFT tried only the lowest few paths, and a lower one may exist. Moves between sites, of the spectators too, are taken to be faster than the step.", "known_errors": ["Against 15 barriers of small molecules on Ru, Rh, Ir and NiAl, derived from measurements (three are those of functionals that match molecular beams, one of them RPBE), the mean absolute error was 0.41 eV (46% of the mean size) in rev-vdW-DF2, 0.50 (55%) in r²SCAN+rVV10, 0.35 (39%) in optB88-vdW and 0.16 (18%) in RPBE. On average rev-vdW-DF2 put the 7 from the gas 0.56 eV (77%) too low, the 5 splittings on the surface 0.29 eV (31%) too low and the 3 recombinations 0.28 eV (22%) too high. In rev-vdW-DF2, 29 differences between them of over 0.2 eV (0.87 on average) were 58% off, and 86% had the right sign. So rev-vdW-DF2 missed our pass mark (0.2 eV and 25%, with differences under 50% off and 85% right in sign). RPBE met it. Trends between faces are barely tested. No measured case had a halogen, a precursor or a large ligand, or was on Mo or a silicide.", "In all 26 whole reactions that were checked against tabulated enthalpies (of metal halides, carbonyls and RuO₄), all four methods put the way from the gaseous precursor to the film too far uphill, by a mean 1.6 to 1.9 eV a molecule (47% to 57% of the mean size). Their spread doesn't show this error, and how it's shared among the steps is unknown.", "That check is of clean faces. Among spectators only two values were checked, water's binding among O on Ru and CO's barrier to burning among O on Rh (with 0.44 of a layer, against the measured 0.5), and the mean absolute error was 0.18 eV (20% of the mean size) in rev-vdW-DF2, 0.33 (37%) in r²SCAN+rVV10, 0.18 (21%) in optB88-vdW and 0.27 (30%) in RPBE. These are too few for a pass.", "A lower arrangement may exist. A fragment that is no step's reactant has seldom had such a start.", "Of 161 random states and tops on covered faces, a search twice as long from another seed found one lower by over 0.1 eV for 29 (18%), by 1.12 eV at most, and only a higher one for 25. It found one for 1 of the 2 that had none.", "In 14 random cases with no spin in the narrower cells, VASP's r²SCAN+rVV10 gave the saddles' heights over their two ends within 0.008 eV of this program's on average (1.0% of their mean size), and 0.04 eV at worst."], "outcome": "The top is a saddle that was converged on DFT's forces, with a negative curvature along its mode. DFT relaxations from its two sides gave the structures before and after it. Those could stop at 0.05 eV/Å, so either may be a shelf and no true minimum.", "top_above_the_reactants_eV": {"covered": {"rev-vdW-DF2": 1.17, "r²SCAN+rVV10": 1.25, "optB88-vdW": 1.18, "RPBE": 1.12, "range": "0.13 eV, 11% of their mean size (0.08 eV without RPBE)"}, "clean": {"rev-vdW-DF2": 1.48, "r²SCAN+rVV10": 1.52, "optB88-vdW": 1.56, "RPBE": 1.91}}, "rise_of_the_top_from_the_clean_face_eV": {"rev-vdW-DF2": 3.0, "r²SCAN+rVV10": 3.35, "optB88-vdW": 2.54, "RPBE": 1.37, "range": "1.98 eV, 77% of their mean size (0.81 eV without RPBE)", "signs": "agree"}, "rates": {"about": "By transition-state theory, at kT/h over the highest in free energy of the top and the two sides, with no tunnelling, diffusion or count of equivalent paths. Where two fragments meet, a constant is per site, and is to be multiplied by both coverages. The adsorbate's atoms vibrate harmonically on a rigid slab, with imaginary modes and those under 50 cm⁻¹ raised to that, which understates the entropy of what is loosely bound. They leave out the layer's own vibrations and the entropy of its arrangements. The products apart have no energy here, so no rise to them is counted.", "°C": [200, 300, 400], "forward": {"rev-vdW-DF2_zero_point_change_to_the_top_eV": -0.12, "rev-vdW-DF2_prefactor_over_the_top_at_300_°C_per_s": "5.8e+12", "log10_rate_constant_per_s": {"rev-vdW-DF2": [1.5, 3.5, 4.9], "r²SCAN+rVV10": [0.6, 2.8, 4.3], "optB88-vdW": [1.4, 3.4, 4.8], "RPBE": [2.0, 3.9, 5.3], "range": [1.4, 1.1, 1.0], "range_without_RPBE": [0.9, 0.7, 0.6]}}}, "in_rev-vdW-DF2": {"apart": {"Ir(MeCp)(cod)*": "C to 1 Ir", "O*": "O to 3 Ir"}, "along_the_path": {"before": {"eV_against_the_top_on_the_structures_mesh": -0.93, "parting_C2–H4_Å": 1.1, "forming_H4–O35_Å": 2.6, "bonded": "C to 1 Ir; O to 2 Ir"}, "top": {"eV_against_the_top_on_the_structures_mesh": 0.0, "parting_C2–H4_Å": 1.35, "forming_H4–O35_Å": 1.26, "bonded": "O to 2 Ir"}, "after": {"eV_against_the_top_on_the_structures_mesh": -0.4, "parting_C2–H4_Å": 2.48, "forming_H4–O35_Å": 0.98, "bonded": "O to 2 Ir"}}, "at_the_top": {"bonds_to_the_slab_Å": {"O35–Ir(s)": [2.01, 2.01]}, "own_bonds_Å": {"C2–H4": 1.35, "Ir1–C6": 2.33, "C2–C6": 1.42, "Ir1–C7": 2.23, "C6–C7": 1.45, "Ir1–C9": 2.27, "C7–C9": 1.42, "Ir1–C11": 2.25, "C9–C11": 1.44, "Ir1–C13": 2.21, "C6–C13": 1.45, "C11–C13": 1.43, "Ir1–C15": 2.18, "Ir1–C17": 2.15, "C15–C17": 1.42, "C17–C19": 1.51, "C19–C22": 1.54, "Ir1–C25": 2.15, "C22–C25": 1.52, "Ir1–C27": 2.17, "C25–C27": 1.42, "C27–C29": 1.51, "C15–C32": 1.52, "C29–C32": 1.54}, "bader_charge_e": 0.29, "bader_charges_e": {"Ir1": 0.55, "C2": -0.12, "C6": -0.04, "C7": -0.11, "C9": -0.07, "C11": -0.07, "C13": -0.11, "C15": -0.07, "C17": -0.1, "C19": 0.06, "C22": 0.05, "C25": -0.1, "C27": -0.07, "C29": 0.05, "C32": 0.05, "O35": -0.82}, "work_function_eV": {"the_layer_alone": 6.82, "with_it": 4.8}, "wavenumbers_cm-1": "1317i 20 28 31 41 53 67 86 131 136 164 184 188 240 246 299 305 309 347 375 380 383 408 420 459 473 503 524 566 623 631 633 651 672 685 769 791 801 813 822 841 851 854 872 881 885 907 914 958 960 972 973 980 993 1004 1022 1031 1049 1056 1076 1147 1158 1170 1200 1214 1214 1218 1220 1256 1275 1281 1287 1308 1313 1322 1347 1349 1355 1380 1408 1408 1423 1436 1444 1446 1463 1509 2906 2909 2954 2962 2966 2994 2997 3012 3013 3014 3017 3035 3044 3106 3128 3133 3139 3158", "to_the_nearest_spectators_Å": ["H12–O(l) 2.30", "H31–O(l) 2.44", "H10–O(l) 2.62"], "structure_Å": "Ir1 0.00 0.00 4.07; C2 3.38 0.61 3.57; H3 3.91 -0.25 3.99; H4 3.96 0.71 2.36; H5 3.60 1.58 4.02; C6 2.07 0.39 3.07; C7 1.49 -0.88 2.66; H8 1.97 -1.85 2.78; C9 0.31 -0.62 1.91; H10 -0.34 -1.37 1.48; C11 0.04 0.80 1.97; H12 -0.84 1.30 1.57; C13 1.08 1.41 2.75; H14 1.20 2.48 2.92; C15 -1.47 -1.57 4.44; H16 -1.40 -2.26 3.60; C17 -0.43 -1.63 5.41; H18 0.32 -2.41 5.27; C19 -0.57 -1.14 6.84; H20 -1.16 -1.86 7.43; H21 0.44 -1.11 7.28; C22 -1.19 0.27 6.92; H23 -2.28 0.21 7.02; H24 -0.83 0.78 7.83; C25 -0.84 1.12 5.71; H26 -0.16 1.96 5.89; C27 -1.70 1.25 4.58; H28 -1.64 2.17 3.99; C29 -2.99 0.49 4.40; H30 -3.78 0.94 5.03; H31 -3.31 0.62 3.36; C32 -2.86 -1.02 4.71; H33 -3.57 -1.57 4.07; H34 -3.14 -1.24 5.75; O35 4.37 0.78 1.16; Ir(s) 3.30 2.00 -0.02; Ir(s) 3.87 -0.77 -0.02; O(l) -2.99 2.00 1.22; O(l) -2.72 -0.69 1.39; O(l) -2.07 -3.32 1.29"}}, "notes": ["Ir(MeCp)(cod)* is bound differently on the clean face (Ir to 4 Ir; C to 1 Ir (×6)), so the two faces' values are of unlike states.", "Some of the clean face's values are from a cell of another width.", "The two faces' tops are bound in unlike ways, so their difference includes a change of path."], "doubts": ["Some of these results are doubtful; see the notes after them."], "notes_on_the_results": {"doubts": ["In rev-vdW-DF2 1 of 5 starts of Ir(MeCp)(cod)* didn't stay as they were. The lowest of those became Ir(cod)* + (MeCp)*, 0.62 eV below the given state, which may be short-lived.", "Ir(MeCp)(cod)* on the clean face has a ring that lies on the slab, and holds its Ir by only one carbon, so it's well on the way to splitting."]}, "run_times": ["a search for a fragment's layers with the learned potential PET-MAD (158 atoms): 4,424 s on 16 vCPUs (AMD EPYC).", "anneals by molecular dynamics, and relaxations with a learned potential, and not DFT (134 atoms): 85 s on one shared H100.", "relaxations with a learned potential, and not DFT (134 atoms): 1 s on one shared H100.", "rev-vdW-DF2 relaxation of a slab in our DFT code, 4 runs (134 atoms): 183 to 268 s each on 16 vCPUs (AMD EPYC, Intel Xeon).", "rev-vdW-DF2 single point on a slab in our DFT code, with a search for lower electronic states, 4 runs (134 to 169 atoms): 190 to 1,810 s each on 16 vCPUs (AMD EPYC, Intel Xeon).", "a search for a fragment's poses with the learned potential PET-MAD (154 atoms): 2,899 s on 16 vCPUs (Intel Xeon).", "a search for a step's saddles with the learned potential PET-MAD, 3 runs (155 to 169 atoms): 981 to 2,774 s each on 16 vCPUs (AMD EPYC, Intel Xeon).", "a search for a fragment's poses among spectators with the learned potential PET-MAD (168 atoms): 2,429 s on 16 vCPUs (AMD EPYC).", "rev-vdW-DF2 search for a saddle and its ends in our DFT code, with the learned potential PET-MAD choosing the steps, 3 runs (169 atoms): 2,134 to 5,497 s each on 16 vCPUs (AMD EPYC, Intel Xeon).", "r²SCAN+rVV10 single point on a slab in our DFT code, with a search for lower electronic states, 2 runs (134 to 169 atoms): 469 to 558 s each on 16 vCPUs (Intel Xeon).", "optB88-vdW single point on a slab in our DFT code, with a search for lower electronic states, 2 runs (134 to 169 atoms): 206 to 430 s each on 16 vCPUs (AMD EPYC, Intel Xeon).", "RPBE single point on a slab in our DFT code, with a search for lower electronic states, 2 runs (134 to 169 atoms): 120 to 125 s each on 16 vCPUs (Intel Xeon).", "rev-vdW-DF2 force constants of an adsorbate by finite differences in our DFT code, 6 runs (169 atoms): 1,765 to 7,362 s each on 16 vCPUs (AMD EPYC, Intel Xeon)."]}